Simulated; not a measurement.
{"formula": "MgTiO3", "space_group": "R3c", "property": "point defect", "of": {"defect": "O vacancy"}, "method": {"name": "DD-RSH-CAM supercell at one k-point, with the atoms held where r²SCAN left them after a search in PBEsol, and corrected for its size", "program": "Our DFT code for the hybrid's energies, with VASP 6.6.1 for the search and the defect's orbitals, our DFT code for the band gap and the permittivities, and pydefect 0.10.1 for the correction", "known_error": "Seven anion vacancies' levels were 0.2 eV from measured ones on average. Those checks against measurement, and any on this hybrid's levels in the notes, took its energies from VASP, and weren't repeated with our DFT code's, which are used here."}, "notes": ["Charges from +2 to 0 were calculated, in a supercell of 80 atoms whose images lie 10.1 Å apart. There, at one mean-value k-point, away from Γ, VASP relaxed six defect structures with PBEsol, and then, with r²SCAN, the best at each charge that the defect held. A relaxation stops, often at its first step in the second functional, once it is predicted to gain under 4 meV more in the first or 8 meV in the second, and that gain is counted. One that runs out of steps may have up to 50 meV left. The size correction (after Kumagai and Oba) uses a static permittivity of 17 to 24 by axis.", "The remaining notes are on the crystal's structure and ground state.", "In a wide-gap oxide of Ti, V, Nb, Ta, Mo or W, the gap in r²SCAN is typically 0 to 15% below the measured edge of absorption, by our tests."], "caution": "Some of these results are doubtful; see the notes after them.", "structure": {"cell": {"a": 5.069, "c": 13.74}, "sites": [["Mg", "6a", 0, 0, 0], ["Ti", "6a", 0, 0, 0.2141], ["O", "18b", 0.0426, 0.3465, 0.2735]], "relaxed_in": "r²SCAN", "starting_structure": "a calculated one from the Materials Cloud three-dimensional crystals database, as copied in the data set Massive Atomic Diversity"}, "values": {"host_band_gap_eV": 6.45, "stable_charges": [2, 1, 0], "further_charges_may_be_stable": true, "transition_levels": [{"charges": "+2/+1", "above_valence_band_eV": 4.56, "below_conduction_band_eV": 1.9}, {"charges": "+1/0", "above_valence_band_eV": 5.17, "below_conduction_band_eV": 1.28}]}, "ground_state": {"method": "r²SCAN", "program": "our DFT code", "energy_above_hull_meV_per_atom": 21, "magnetic_order": "none"}, "notes_on_the_results": {"notes": ["VASP then ran DD-RSH-CAM on three of the defect's structures and on the perfect cell, with the atoms held. Those are the states that were stable in r²SCAN or might become so, and the hybrid hasn't tested any other charge. The valence-band top is the perfect cell's highest level, moved by r²SCAN's step from its k-point to the true top, and the gap of 6.5 eV is DD-RSH-CAM's by our DFT code. DD-RSH-CAM's share of exact exchange falls from 100% at short range to 21% at long range, which is the inverse of the crystal's electronic permittivity, and is half way between at 0.3 Å. Where a band edge is made of d levels whose shell isn't full, DD-RSH-CAM's gap can be far too wide: by 1 to 3 eV in the monoxides from MnO to NiO (Liu et al., 2020, J. Phys.: Condens. Matter 32, 015502). In our tests it is 0.7 eV too wide in TiO₂, whose shell is empty, and in LiCoO₂, whose cobalt has no moment, it is 6.5 eV where HSE06 gives 4.2. Our DFT code then ran each of VASP's DD-RSH-CAM supercells again, with its own PAW files, starting from VASP's spins, and sought no other spin. The hybrid's energies and forces, the potentials for its size corrections and the perfect cell's levels are all our DFT code's. VASP's runs give only the shapes and heights of the defect's orbitals, which decide whether a state counts, and the atoms' shares of the spin.", "As the Fermi level rises through the gap, the defect's charge goes from +2 to +1, then 0. (+2/+1) lies 4.56 eV above the valence-band top and 1.90 eV below the conduction-band bottom. (+1/0) lies 5.17 eV above the valence-band top and 1.28 eV below the conduction-band bottom. No negative state was found to be stable in the gap.", "Counting from the valence-band top, the study from r²SCAN's energies, in HSE06's gap of 5.1 eV, has (+2/+1) at 3.64 eV; (+1/0) at 4.14 eV. That puts (+2/+1) 1.47 eV and (+1/0) 0.97 eV below HSE06's conduction-band bottom.", "At a charge of +2, its 2 nearest Ti (at first 1.85 to 2.14 Å away) move by 0.1 to 0.4 Å outwards, and its 2 nearest Mg (at first 2.05 to 2.14 Å away) move about 0.2 Å outwards. At a charge of +1, with one unpaired electron and 68% of the atoms' spin on one Ti, its 2 nearest Ti (at first 1.85 to 2.14 Å away) move about 0.15 Å outwards, and its 2 nearest Mg (at first 2.05 to 2.14 Å away) move about 0.1 Å outwards. At a charge of 0, its 2 nearest Ti (at first 1.85 to 2.14 Å away) move about 0.05 Å outwards, and its 2 nearest Mg (at first 2.05 to 2.14 Å away) move by under 0.05 Å on average.", "At a charge of +2, DD-RSH-CAM leaves a force of 0.9 eV/Å, net of any in the perfect cell, on an atom, so that state might gain up to some tenths of an eV by relaxing.", "No run was made at a negative charge, since the search stops where PBEsol shows no level of the defect's own for more electrons, so such a state isn't ruled out.", "The remaining notes are on the crystal's structure and ground state.", "The crystal lies 21 meV per atom above another structure of this formula, a measured one (COD 9003758) in space group R-3."]}, "run_times": {"this_property": ["Our DFT code, r²SCAN DFPT permittivity and Born charges with their ground state (10 atoms, 108 k-points, further k-points of its own for the field's response): 13 s on 4 vCPUs (AMD EPYC).", "Our DFT code, RPA@r²SCAN dielectric matrix at one q-point with its ground state (10 atoms, 9 k-points, 915 empty bands, 150 eV screening cutoff): 11 s on 16 vCPUs (AMD EPYC).", "Our DFT code, DD-RSH-CAM single point (10 atoms, 4×4×4 k-mesh): 14 s on 16 vCPUs (AMD EPYC).", "Our DFT code, DD-RSH-CAM's screened stand-in single point with band energies (10 atoms, 4×4×4 k-mesh, bands at 4 k-points): 26 s on 16 vCPUs (AMD EPYC).", "Our DFT code, r²SCAN single point (10 atoms, 108 k-points): 6 s on 4 vCPUs (AMD EPYC).", "Our DFT code, HSE06 single point with band energies (10 atoms, 4×4×4 k-mesh, bands at 4 k-points): 18 s on 16 vCPUs (AMD EPYC).", "Our DFT code, r²SCAN single point with band energies (10 atoms, 6×6×6 k-mesh, bands at 4 k-points): 10 s on 4 vCPUs (AMD EPYC).", "Our DFT code, r²SCAN DFPT Γ-point phonons, permittivity and Born charges with their ground state (10 atoms, 108 k-points, further k-points of its own for the field's response): 14 s on 16 vCPUs (AMD EPYC).", "pydefect, finite-size charge corrections, 10 runs: 2 to 4 s each on 4 vCPUs, summing to 28 s.", "Our DFT code, DD-RSH-CAM single point of a supercell, 4 runs (1 k-point): from 2.7 min (79 atoms) to 18 min (79 atoms, spin-polarised) on 4 vCPUs (Intel Xeon), summing to 30 min.", "Its runs, timed or not, include those on the perfect crystal, and the semilocal search for the defect's structures."]}}